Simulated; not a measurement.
{"material": "amorphous SiO₂/largely crystalline HfO₂ with an oxide layer of 75% La and 25% Li", "family": "dipole layers between amorphous silica and largely crystalline hafnia", "design": {"dopant": "La", "codopant": "Li", "share": 25}, "added_cations_1e14_per_cm2": {"La": 5.44, "Li": 1.81}, "method": "Learned potentials made this structure. NEP89 quenched the two films, and PET-MAD relaxed them, and then, with every mass set to 25 u, melted the middle of the stack at 5000 K, held it at 3200 K for 4.5 ps, cooled it to 1400 K in 9 ps and then to 100 K, and relaxed it. r²SCAN at 500 eV (PAW, Γ point, dipole correction) then relaxed it for up to 12 steps, towards 0.12 eV/Å. Atoms tagged 0 stayed where the potentials put them, and those tagged 2 moved as one body. The undoped stacks' and crystalline oxides' values were calculated beforehand in the DFT code, with the same PAW files. A threshold shift is the vacuum step of a blank, which is the same stack with a layer of HfO₂, less this stack's.", "check_against_measurements": "This method missed its check: for six elements, differences between mean shifts were 0.32 V off, where 0.25 was allowed and predicting no change gives 0.44. That supports a large change's direction, and not its size. The other quantities are unchecked. No measured shift was compared for Li.", "limits": "There is no silicon channel, gate metal or fixed charge, and the layer was put at the interface by hand. The potentials have no explicit long-range electrostatics. PET-MAD's energies favour large dipoles more than r²SCAN's do, so it probably exaggerates differences between layers. The slab's free faces can set its gap. The melt's height is fixed by an assumed volume for each oxide, which the added thickness mostly repeats.", "note": "This is one small glass. Its step scatters from glass to glass by 0.6 to 1.2 V, depending on the layer, so only the mean of many is a prediction. A state's shares are as the DFT code divides it among the atoms, and another division would give other shares.", "zero_of_the_shifts": "The blank only adds HfO₂ to HfO₂, which should shift nothing, yet its vacuum step lies 0.26 ± 0.05 V from that of the stack with no layer, for an unknown cause. So the zero of these shifts is unsure by about that much, and those from the blank were mostly more negative than the measured ones.", "threshold_shift_of_all_cells_V": {"mean": -0.738, "standard_error": 0.068, "cells": 127, "mean_from_the_stack_with_no_layer": -0.471}, "r2SCAN": {"vacuum_step_hafnia_less_silica_eV": 1.016, "slab_gap_eV": 3.348, "highest_filled_state_shares": {"O": 0.95, "Si": 0.0, "Hf": 0.04, "Li": 0.0, "La": 0.0}, "lowest_empty_state_shares": {"O": 0.68, "Si": 0.25, "Hf": 0.0, "Li": 0.03, "La": 0.03}, "threshold_shift_V": -2.032, "largest_force_left_eV_per_angstrom": 0.115, "dopants": {"La": {"effective_coordination_number": 4.91, "oxygen_bond_angstrom": 2.407, "share_of_its_oxygens_on_Si": 0.36, "share_of_its_oxygens_on_Hf": 0.68}, "Li": {"effective_coordination_number": 2.55, "oxygen_bond_angstrom": 1.917, "share_of_its_oxygens_on_Si": 0.8, "share_of_its_oxygens_on_Hf": 0.2}}, "Si_O_Si_bridges": 44, "oxygens_on_one_Si": 9, "O_O_bonds": 0}, "structure_from_the_learned_potentials": {"cell_angstrom": [10.5, 10.5, 29.0], "elements": "O Si O O O Si Si Si Si O O Si O O O O Si O O O O O O Si O Si O O O O O Si O O O O Si O O Si O O Si O Si Si O O O Si Si Si Si O Si Si O Si O O O Si Si O O O O O O O O O O Hf O O O Hf Hf Hf O O O Hf O O O O Hf Hf Hf Hf O Hf Hf O O O O O Hf Hf O O O Hf Hf Hf O O O O O O O Hf O O O O O O O Hf O O Hf Hf Hf O O Hf O O O O Hf O O O O O O Hf O Li O La O O La La Li O La O La O La O O O", "tags": "100111011111110000011000110101110111101010111000010100011101000001110001222211122121211111112122112221212221222211121112211212122111221122112212111111111111111111", "positions_angstrom": [[5.562, 10.016, 12.242], [4.524, 10.298, 5.851], [1.972, 4.996, 6.397], [3.348, 0.212, 9.782], [3.55, 3.038, 10.522], [7.224, 9.285, 15.574], [3.104, 3.962, 6.968], [1.214, 7.035, 14.51], [7.066, 9.498, 12.499], [1.077, 8.284, 10.29], [1.877, 6.632, 19.675], [1.389, 8.762, 11.81], [3.692, 1.043, 12.186], [7.557, 3.791, 10.874], [4.598, 0.019, 7.489], [3.506, 0.895, 5.188], [0.924, 6.164, 6.863], [7.426, 4.479, 6.245], [9.435, 8.549, 8.561], [9.932, 4.208, 12.105], [8.245, 0.161, 12.341], [1.912, 10.171, 6.793], [0.801, 6.593, 8.432], [9.848, 1.529, 6.196], [0.067, 5.933, 14.8], [7.976, 6.856, 11.065], [3.828, 8.836, 5.627], [1.288, 1.346, 15.174], [4.62, 3.964, 6.3], [10.126, 1.855, 11.138], [4.049, 3.539, 13.187], [10.439, 7.564, 9.412], [3.237, 8.404, 8.146], [7.867, 5.883, 12.383], [7.482, 8.322, 11.438], [5.384, 5.674, 15.071], [4.164, 10.128, 11.284], [7.57, 10.186, 7.445], [0.251, 9.967, 11.971], [2.565, 8.672, 6.672], [1.151, 7.629, 12.95], [9.697, 3.078, 6.602], [8.278, 4.268, 12.314], [3.168, 5.586, 11.006], [3.315, 2.597, 12.109], [2.15, 1.126, 6.071], [9.974, 0.565, 7.509], [9.91, 5.659, 6.479], [6.497, 2.114, 6.832], [2.794, 4.432, 9.994], [7.138, 0.727, 6.261], [9.52, 0.361, 11.334], [8.919, 4.444, 6.95], [8.658, 4.427, 8.569], [4.135, 9.626, 8.774], [7.31, 4.614, 9.471], [5.024, 9.157, 10.032], [0.472, 3.211, 11.363], [6.092, 4.233, 8.447], [2.985, 9.107, 11.9], [2.488, 2.455, 6.967], [8.942, 10.105, 8.327], [6.124, 3.7, 6.903], [1.508, 7.546, 6.189], [8.492, 1.073, 5.416], [7.026, 6.153, 9.933], [8.881, 0.095, 9.861], [9.482, 6.798, 10.473], [3.309, 4.565, 8.433], [6.03, 0.002, 5.315], [0.724, 1.404, 5.339], [1.203, 3.888, 10.054], [3.575, 2.791, 21.994], [5.325, 3.908, 22.275], [0.078, 5.318, 21.793], [5.318, 5.279, 23.744], [3.724, 9.507, 18.044], [7.064, 0.426, 19.716], [7.039, 5.638, 19.685], [7.078, 1.325, 23.384], [7.076, 0.068, 21.803], [8.867, 1.466, 19.854], [1.824, 0.028, 23.757], [3.843, 5.083, 16.294], [7.073, 8.042, 21.986], [5.296, 6.795, 19.78], [1.8, 9.48, 20.058], [3.485, 1.713, 17.935], [5.368, 2.951, 18.404], [3.538, 0.259, 19.642], [0.031, 5.623, 19.644], [1.79, 2.976, 18.494], [3.564, 5.319, 21.793], [8.857, 2.955, 18.348], [8.829, 3.906, 22.278], [8.822, 5.281, 23.745], [5.003, 3.331, 16.362], [5.369, 4.198, 20.115], [8.831, 0.029, 23.755], [5.326, 0.029, 23.758], [5.323, 9.159, 22.285], [3.615, 5.656, 19.736], [3.572, 0.067, 21.801], [5.277, 9.444, 20.11], [0.078, 2.792, 21.996], [3.569, 6.57, 23.379], [1.826, 3.909, 22.282], [0.08, 0.314, 19.654], [0.077, 0.069, 21.797], [0.072, 8.043, 21.989], [5.329, 2.472, 23.804], [1.818, 7.722, 23.808], [8.798, 4.191, 20.049], [7.1, 6.932, 17.972], [1.814, 1.488, 19.869], [3.577, 1.322, 23.384], [3.57, 4.282, 18.274], [7.119, 9.51, 18.343], [8.919, 9.425, 20.153], [1.828, 2.471, 23.812], [5.323, 7.719, 23.806], [1.154, 8.335, 15.488], [8.746, 6.742, 19.973], [7.07, 6.572, 23.374], [1.824, 4.152, 20.164], [7.068, 5.318, 21.789], [5.408, 8.333, 18.235], [8.824, 9.16, 22.281], [0.078, 1.32, 23.385], [3.9, 6.704, 17.579], [7.84, 0.306, 15.52], [8.772, 8.183, 18.451], [7.08, 2.793, 21.991], [8.819, 7.722, 23.805], [5.244, 1.469, 19.837], [0.09, 1.729, 17.962], [1.821, 9.16, 22.282], [3.571, 8.042, 21.994], [1.685, 2.871, 12.407], [2.297, 3.688, 16.137], [1.822, 5.28, 23.755], [8.827, 2.472, 23.811], [10.35, 9.588, 17.99], [0.071, 6.574, 23.378], [7.074, 1.84, 18.137], [3.069, 1.831, 9.099], [7.952, 3.589, 13.701], [0.233, 3.642, 15.014], [8.462, 8.361, 16.195], [7.127, 8.826, 13.963], [1.815, 8.104, 17.87], [4.326, 5.868, 12.985], [7.643, 2.237, 15.173], [7.026, 4.38, 18.073], [3.46, 1.642, 15.591], [2.694, 6.217, 14.676], [7.552, 5.589, 16.002], [8.806, 3.433, 16.286], [10.178, 10.295, 15.772], [10.292, 6.885, 18.024], [5.797, 8.912, 16.234], [0.147, 4.231, 18.181]]}, "structure_after_r2SCAN": {"cell_angstrom": [10.5, 10.5, 29.0], "elements": "O Si O O O Si Si Si Si O O Si O O O O Si O O O O O O Si O Si O O O O O Si O O O O Si O O Si O O Si O Si Si O O O Si Si Si Si O Si Si O Si O O O Si Si O O O O O O O O O O Hf O O O Hf Hf Hf O O O Hf O O O O Hf Hf Hf Hf O Hf Hf O O O O O Hf Hf O O O Hf Hf Hf O O O O O O O Hf O O O O O O O Hf O O Hf Hf Hf O O Hf O O O O Hf O O O O O O Hf O Li O La O O La La Li O La O La O La O O O", "tags": "100111011111110000011000110101110111101010111000010100011101000001110001222211122121211111112122112221212221222211121112211212122111221122112212111111111111111111", "positions_angstrom": [[5.622, 10.342, 12.03], [4.524, 10.298, 5.851], [1.972, 4.996, 6.397], [3.4, 0.304, 9.736], [3.445, 3.168, 10.508], [7.258, 9.472, 15.244], [3.104, 3.962, 6.968], [1.082, 7.183, 14.3], [7.089, 9.69, 12.266], [1.133, 8.464, 10.148], [1.974, 6.913, 19.284], [1.409, 8.888, 11.696], [3.586, 1.184, 12.147], [7.418, 3.948, 10.846], [4.598, 0.019, 7.489], [3.506, 0.895, 5.188], [0.924, 6.164, 6.863], [7.426, 4.479, 6.245], [9.435, 8.549, 8.561], [9.777, 4.3, 12.031], [8.284, 0.333, 12.229], [1.912, 10.171, 6.793], [0.801, 6.593, 8.432], [9.848, 1.529, 6.196], [-0.123, 6.14, 14.547], [7.993, 7.043, 10.918], [3.828, 8.836, 5.627], [1.392, 1.544, 14.832], [4.62, 3.964, 6.3], [10.134, 1.979, 10.987], [3.941, 3.694, 13.147], [10.492, 7.622, 9.396], [3.237, 8.404, 8.146], [7.798, 6.114, 12.244], [7.5, 8.544, 11.155], [5.349, 5.976, 14.729], [4.142, 10.284, 11.246], [7.57, 10.186, 7.445], [0.294, 10.106, 11.876], [2.565, 8.672, 6.672], [1.137, 7.658, 12.697], [9.697, 3.078, 6.602], [8.136, 4.483, 12.249], [3.084, 5.776, 10.848], [3.205, 2.748, 12.092], [2.15, 1.126, 6.071], [9.974, 0.565, 7.509], [9.91, 5.659, 6.479], [6.497, 2.114, 6.832], [2.7, 4.546, 9.955], [7.138, 0.727, 6.261], [9.562, 0.495, 11.244], [8.919, 4.444, 6.95], [8.658, 4.427, 8.569], [4.135, 9.626, 8.774], [7.299, 4.715, 9.423], [4.959, 9.13, 10.046], [0.372, 3.378, 11.281], [6.092, 4.233, 8.447], [2.998, 9.233, 11.879], [2.488, 2.455, 6.967], [8.942, 10.105, 8.327], [6.124, 3.7, 6.903], [1.508, 7.546, 6.189], [8.492, 1.073, 5.416], [7.123, 6.304, 9.737], [8.892, 0.163, 9.812], [9.554, 6.9, 10.49], [3.309, 4.565, 8.433], [6.03, 0.002, 5.315], [0.724, 1.404, 5.339], [1.102, 4.063, 9.98], [3.678, 3.091, 21.581], [5.428, 4.208, 21.862], [0.181, 5.618, 21.38], [5.421, 5.579, 23.331], [3.83, 9.791, 17.638], [7.178, 0.67, 19.308], [7.148, 5.914, 19.283], [7.181, 1.625, 22.972], [7.179, 0.368, 21.39], [8.976, 1.74, 19.462], [1.927, 0.328, 23.344], [3.893, 5.296, 16.007], [7.175, 8.342, 21.573], [5.406, 7.079, 19.407], [1.902, 9.758, 19.638], [3.63, 1.974, 17.608], [5.493, 3.207, 18.06], [3.654, 0.538, 19.248], [0.138, 5.891, 19.232], [1.902, 3.241, 18.116], [3.666, 5.619, 21.381], [8.958, 3.208, 17.996], [8.932, 4.206, 21.865], [8.925, 5.581, 23.332], [5.132, 3.59, 16.005], [5.494, 4.489, 19.719], [8.933, 0.329, 23.342], [5.428, 0.329, 23.345], [5.426, 9.459, 21.872], [3.723, 5.955, 19.347], [3.675, 0.367, 21.388], [5.388, 9.725, 19.699], [0.18, 3.092, 21.583], [3.672, 6.87, 22.966], [1.929, 4.209, 21.869], [0.187, 0.588, 19.255], [0.18, 0.369, 21.384], [0.174, 8.343, 21.576], [5.432, 2.772, 23.392], [1.921, 8.022, 23.396], [8.919, 4.478, 19.649], [7.186, 7.175, 17.569], [1.919, 1.759, 19.484], [3.68, 1.622, 22.972], [3.705, 4.522, 17.942], [7.21, 9.759, 17.919], [9.001, 9.711, 19.736], [1.931, 2.771, 23.399], [5.426, 8.019, 23.394], [1.106, 8.557, 15.151], [8.846, 7.022, 19.576], [7.173, 6.872, 22.961], [1.896, 4.447, 19.748], [7.171, 5.618, 21.376], [5.496, 8.586, 17.863], [8.926, 9.46, 21.868], [0.18, 1.62, 22.972], [3.971, 6.947, 17.236], [7.815, 0.502, 15.129], [8.866, 8.432, 18.051], [7.182, 3.093, 21.578], [8.922, 8.022, 23.393], [5.372, 1.741, 19.474], [0.206, 1.994, 17.561], [1.924, 9.46, 21.869], [3.674, 8.342, 21.582], [1.578, 3.077, 12.334], [2.391, 3.85, 15.943], [1.925, 5.58, 23.342], [8.93, 2.772, 23.399], [10.43, 9.853, 17.596], [0.174, 6.874, 22.966], [7.181, 2.077, 17.733], [3.132, 1.949, 9.104], [7.667, 3.908, 13.626], [0.369, 3.845, 14.902], [8.534, 8.602, 15.826], [7.118, 8.916, 13.66], [1.916, 8.397, 17.514], [4.215, 6.208, 12.819], [7.527, 2.458, 15.057], [7.157, 4.62, 17.686], [3.598, 1.839, 15.279], [2.541, 6.334, 14.524], [7.636, 5.763, 15.577], [8.881, 3.578, 15.935], [10.202, 10.571, 15.419], [10.4, 7.148, 17.63], [5.818, 9.102, 15.857], [0.246, 4.497, 17.731]]}, "run_times": ["melt and quench of 2 cells with the learned potential PET-MAD, 64 runs (162 atoms): 2,010 to 5,324 s each on 4 vCPUs (AMD EPYC, Intel Xeon).", "r²SCAN relaxation, 127 runs (162 atoms): 122 to 1,111 s each on 16 vCPUs (AMD EPYC, Intel Xeon).", "HSE06 single point, 4 runs (162 atoms): 418 to 564 s each on 16 vCPUs (AMD EPYC)."]}